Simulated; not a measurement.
{"formula": "SrGeO3", "space_group": "Pm-3m", "property": "the elastic constants, and the bulk, shear and Young's moduli", "method": {"name": "small strains, starting from the crystal as relaxed in AM05", "program": "VASP 6.6.1", "run_in": "AM05", "as_run": ["VASP strained the relaxed crystal, in AM05."], "in_general": "The cell is strained slightly along each independent direction, its atoms are relaxed, and the elastic constants are read from the stresses, in the ground state's own method and magnetic order. The moduli are Hill's means for a dense polycrystal at 0 K. They say how a perfect crystal gives at first, and nothing of when it yields or breaks. Our DFT code, VASP or ABINIT gives the forces and stresses, and our own scripts fit the constants to them. Outside our DFT code they also relax the atoms, and they correct VASP's stress for its cutoff."}, "notes": ["VASP strained the relaxed crystal, in AM05."], "values": {"bulk_modulus_in_GPa": 175, "shear_modulus_in_GPa": 125, "Young's_modulus_in_GPa": 304}, "structure": {"cell": {"a": 3.806}, "sites": [["Sr", "1a", 0, 0, 0], ["Ge", "1b", 0.5, 0.5, 0.5], ["O", "3c", 0, 0.5, 0.5]], "relaxed_in": "AM05", "starting_structure": "a measured one from the Crystallography Open Database"}, "notes_on_the_results": {"notes": ["Elastic constants in GPa (atoms relaxed under strains of about 1%): C₁₁ = 305, C₁₂ = 111, C₄₄ = 149.", "A polycrystal, by Hill's mean: bulk modulus 175 GPa, shear modulus 125 GPa, Young's modulus 304 GPa, Poisson's ratio 0.21."]}, "run_times": {"this_calculation": ["The learned potential PET-OMat, finite-difference Hessian to precondition DFT's relaxation, 2 runs (5 atoms): 1 s each on 4 vCPUs (AMD EPYC).", "VASP, AM05 relaxation in a fixed cell for the elastic constants, 2 runs (5 atoms, 18×18×18 k-mesh, 1 step): 2.7 to 3.1 min each on 16 vCPUs.", "Together these used 94 vCPU-minutes."]}}